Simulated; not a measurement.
{"formula": "RbGaZrBr6", "space_group": "P-31c", "property": "electric field gradients and quadrupole couplings", "method": {"name": "r²SCAN+rVV10", "program": "dft", "known_error": "In our tests on 74 crystals, 83 quadrupole couplings of various elements lay typically 10% from the measured ones, and within 25% four times in five, though small ones can be far off."}, "notes": ["The gradients are for atoms at rest. Vzz is the tensor's principal value of largest size. A coupling is the size of eQVzz/h, for the isotope's tabulated quadrupole moment Q (Stone, IAEA, INDC(NDS)-0833, 2021).", "The remaining notes are on the crystal's structure and ground state.", "The gap of a halide in r²SCAN+rVV10 is typically 25 to 35% too narrow, by our tests."], "structure": {"cell": {"a": 7.534, "c": 13.378}, "sites": [["Rb", "2b", 0, 0, 0], ["Ga", "2c", "1/3", "2/3", 0.25], ["Zr", "2d", "2/3", "1/3", 0.25], ["Br", "12i", 0.039, 0.3915, 0.6359]], "relaxed_in": "r²SCAN+rVV10", "starting_structure": "a calculated one from the Alexandria database"}, "values": {"sites": {"Rb": {"Vzz_1e21_V_per_m2": 0.3, "asymmetry": 0.0, "isotope": "87Rb", "quadrupole_coupling_size_MHz": 0.957, "highest_NQR_line_MHz": 0.478}, "Ga": {"Vzz_1e21_V_per_m2": 0.7, "asymmetry": 0.0, "isotope": "69Ga", "quadrupole_coupling_size_MHz": 2.89, "highest_NQR_line_MHz": 1.44}, "Zr": {"Vzz_1e21_V_per_m2": -0.27, "asymmetry": 0.0, "isotope": "91Zr", "quadrupole_coupling_size_MHz": 1.16, "highest_NQR_line_MHz": 0.348}, "Br": {"Vzz_1e21_V_per_m2": 11.5, "asymmetry": 0.79, "Vzz_axis": "towards a neighbouring Zr", "isotope": "79Br", "quadrupole_coupling_size_MHz": 85.6, "highest_NQR_line_MHz": 47.1}}}, "ground_state": {"method": "r²SCAN+rVV10", "program": "dft", "energy_above_hull_meV_per_atom": 70, "magnetic_order": "none"}, "notes_on_the_results": {"notes": ["By Löwdin's projections, Br's p orbital along the axis of Vzz holds 1.73 electrons, and the two across it 1.84 each on average. These counts move charge from anions to cations, so they compare only between sites with like neighbours, and to about 0.03 electron. In our tests an imbalance of under 0.2 electron followed the gradient poorly."]}, "run_times": {"this_property": ["r²SCAN+rVV10 single point with electric field gradients (18 atoms, 75 k-points): 9 s on 16 vCPUs (Intel Xeon).", "r²SCAN+rVV10 single point (18 atoms, 75 k-points): 13 s on 16 vCPUs (Intel Xeon).", "Together these used 5.9 vCPU-minutes."]}}